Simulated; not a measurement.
{"formula": "YZrCu2", "space_group": "P4/mmm", "property": "altermagnetism and spin splitting", "method": {"name": "r²SCAN", "program": "dft", "known_error": "Its classing of a given order agreed with a second analysis for all 137 antiferromagnets in our tests, so it is as sure as the calculated order and structure."}, "caution": "The crystal's structure or ground state is in some doubt; see the notes after the results.", "values": {"is_altermagnet": false, "largest_spin_moment_within_a_sphere_μB": 0.21}, "structure": {"cell": {"a": 3.356, "c": 6.749}, "sites": [["Y", "1a", 0, 0, 0], ["Zr", "1b", 0, 0, 0.5], ["Cu", "2h", 0.5, 0.5, 0.2851]], "relaxed_in": "r²SCAN", "starting_structure": "a calculated one from the Alexandria database"}, "ground_state": {"method": "r²SCAN", "program": "dft", "energy_above_hull_meV_per_atom": 53, "magnetic_order": "antiferromagnetic", "kind_of_order_is_decided_in_this_method": false}, "notes_on_the_results": {"notes": ["In the calculated order, spins are parallel out to 6.71 Å, and opposed in all of the Zr–Zr pairs at 6.75 Å and in none at 7.50 Å. The real crystal's pattern can be another.", "It isn't an altermagnet, since a translation takes one spin's atoms to the other's, which makes the two spins' bands the same at every k-point. None of the orders that were searched is one.", "The remaining notes are on the crystal's structure and ground state.", "The magnetic order is undecided, since the lowest states are too close to rank with confidence. DFT often gives a metal weak moments that the real one lacks, so this one's may not be real."]}}